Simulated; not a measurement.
{"formula": "Sc6MgHf", "space_group": "P4/mmm", "property": "magnetic moments under pressure", "method": {"name": "r²SCAN, from cells of slightly less and more volume with the shape and atoms relaxed, at 0 K", "program": "dft", "known_error": "In our tests of r²SCAN on three strongly magnetic metals, the net moment's fall with pressure was within 12% of the measured one in two of them, but three times too small in YFe₂, and in 29 crystals whose d ln m/d ln V was 1 or more, another meta-GGA found no magnetic order in half, and typically differed by a factor of two in the rest."}, "notes": ["The values leave out spin–orbit coupling."], "caution": "The crystal's structure or ground state is in some doubt; see the notes after the results.", "structure": {"cell": {"a": 4.613, "c": 9.113}, "sites": [["Sc", "1a", 0, 0, 0], ["Sc", "1b", 0, 0, 0.5], ["Sc", "4i", 0, 0.5, 0.258], ["Mg", "1c", 0.5, 0.5, 0], ["Hf", "1d", 0.5, 0.5, 0.5]], "relaxed_in": "r²SCAN", "starting_structure": "a calculated one from the Alexandria database"}, "values": {"log_moment_slope_with_log_volume": 1.18, "hydrostatic_bulk_modulus_GPa": 56.9}, "ground_state": {"method": "r²SCAN", "program": "dft", "energy_above_hull_meV_per_atom": 75, "magnetic_order": "ferromagnetic", "kind_of_order_is_decided_in_this_method": false}, "notes_on_the_results": {"notes": ["With 2% less and more volume (steps of 0.02 in ln V), and the shape and atoms relaxed, in the same magnetic order, the pressure changes by +1.17 and −1.10 GPa, which is a bulk modulus of 56.9 GPa. Each 1% of volume changes a by 0.33% and c by 0.34%.", "The integral of the spin density's size, which is 0.37 μB per atom, changes by −2.47% when squeezed and by +2.24% when stretched, so d ln m/d ln V is 1.18. The net moment changes by −0.001 and −0.001 μB per formula unit.", "The remaining notes are on the crystal's structure and ground state.", "The magnetic order is undecided, since no other order was obtained on this structure. DFT often gives a metal weak moments that the real one lacks, so this one's may not be real.", "A distortion to a lower symmetry shifts atoms by up to 0.03 Å, which is averaged out in the structure that is given."]}, "run_times": {"this_property": ["r²SCAN relaxation in a fixed cell, 5 runs (16 atoms, 256 k-points, spin-polarised): from 53 s (1 step) to 1.8 min (3 steps) on 16 vCPUs (AMD EPYC), summing to 7.4 min."]}}